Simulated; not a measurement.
{"formula": "Rb4AcPa3O12", "space_group": "Im-3m", "property": "plasma frequency and Fermi velocity", "method": {"name": "r²SCAN", "program": "The DFT code and BoltzTraP2 26.3.1", "known_error": "In our tests on 28 metals, its plasma frequencies missed the measured ones by 13% in the median and were mostly too high, most of all in the magnets Fe and FeSn, at 1.7 and 2.6 times the measured."}, "notes": ["BoltzTraP2 interpolated the bands from 165 irreducible k-points. The sums over the Fermi surface are at 300 K, without spin–orbit coupling. The plasma frequency is Drude's, unscreened. All electrons are taken to have one mean free path λ, which isn't calculated. Correlations that make electrons heavier are left out.", "In reality an actinide's 5f bands are much changed by spin–orbit coupling and by correlation, which are left out, so these figures are only a rough guide wherever those bands reach the Fermi level.", "These are the figures of the magnetic order that is given, and can change much with that order.", "The remaining notes are on the crystal's structure and ground state.", "Few compounds of Pa have been made, so a missing competing phase is likelier than usual.", "Without a U, r²SCAN can turn an insulating oxide or halide with moments into a metal.", "r²SCAN can give a metal moments that are too large, or that the real one lacks, and can choose the wrong order."], "caution": "The crystal's structure or ground state is in some doubt; see the notes after the results.", "structure": {"cell": {"a": 8.932}, "sites": [["Rb", "8c", 0.25, 0.25, 0.25], ["Ac", "2a", 0, 0, 0], ["Pa", "6b", 0, 0.5, 0.5], ["O", "12d", 0.25, 0, 0.5], ["O", "12e", 0.2706, 0, 0]], "relaxed_in": "r²SCAN", "starting_structure": "a calculated one from the Alexandria database"}, "values": {"plasma_frequency_eV": 2.38, "rms_fermi_velocity_1e5_m_per_s": 3.08, "resistivity_times_mean_free_path_1e-16_ohm_m2": 29.4, "spin_polarisation_of_current_percent": -25}, "ground_state": {"method": "r²SCAN", "program": "dft", "energy_above_hull_meV_per_atom": 83, "magnetic_order": "ferromagnetic", "kind_of_order_is_decided_in_this_method": false}, "notes_on_the_results": {"notes": ["The mean plasma frequency is 1.45 eV for the majority spin and 1.88 eV for the minority spin, which add in squares. In these sums the two spins have 0.24 and 0.17 states per eV and atom, with root-mean-square velocities of 2.46 and 3.79 × 10⁵ m/s. With one relaxation time, the current's spin polarisation is 25%, in favour of the minority spin.", "The remaining notes are on the crystal's structure and ground state.", "The magnetic order is undecided, since the lowest states are too close to rank with confidence.", "The ground state's Fermi level lies about 0.4 eV below a gap of about 3.4 eV, with 2 holes between them for every 20 atoms.", "The moments vanish in a run with spin–orbit coupling, so the magnetic order that is given may exist only without it."]}, "run_times": {"this_property": ["r²SCAN single point with band energies, 7 runs (20 atoms, 7×7×7 k-mesh, spin-polarised): from 52 s (bands at 35 k-points) to 3.3 min (bands at 320 k-points) on 16 vCPUs (Intel Xeon), summing to 14 min.", "BoltzTraP2, band interpolation and Boltzmann transport, 4 runs (20 atoms, 18 bands): from 7 s (35 irreducible k-points) to 9 s (72 irreducible k-points) on 4 vCPUs (AMD EPYC), summing to 33 s.", "Together these used 3.8 vCPU-hours."]}}